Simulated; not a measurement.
{"material": "amorphous Ge₅₀Si₂₀S₃₀", "nominal_atomic_percent": {"Ge": 50.0, "S": 30.0, "Si": 20.0}, "how_its_cells_were_made": "A learned potential (a NEP) cooled 6 melts of about 100 atoms (starting temperature 1200 K) at 0.7 K/ps, under 0.3 GPa, and another, PET-MAD, annealed them. VASP, in r²SCAN+rVV10 without spin, then relaxed each glass's atoms and volume at 0 K. The melts were cooled under a load, which was chosen to bring six trial glasses near their measured densities. So fast a quench leaves more disorder than a real glass has, and the composition may really crystallise or unmix.", "cell": "Number 5 of 6. One cell's values scatter about the glass's.", "atoms_in_the_cell": {"Ge": 50, "S": 30, "Si": 20}, "structure": {"method": "A learned potential's quench, last relaxed in r²SCAN+rVV10 by our DFT code.", "cubic_cell_side_angstrom": 13.113, "positions_angstrom": {"Ge": [[11.72, 12.77, 4.82], [7.27, 3.53, 13.08], [5.21, 9.99, 4.93], [12.85, 10.78, 10.42], [13.05, 10.67, 3.6], [9.54, 4.72, 6.85], [3.25, 5.89, 11.12], [2.62, 3.68, 10.19], [5.59, 6.86, 10.97], [6.85, 1.16, 7.68], [1.35, 3.33, 8.06], [10.14, 2.42, 7.59], [10.81, 4.17, 0.19], [2.53, 9.76, 0.18], [3.95, 3.88, 4.92], [8.08, 3.35, 10.73], [10.57, 3.59, 10.97], [1.08, 3.78, 0.7], [0.42, 8.85, 6.79], [0.38, 13.03, 0.26], [9.83, 1.59, 5.28], [12.52, 1.81, 8.19], [7.56, 5.59, 9.85], [7.99, 1.29, 0.95], [8.78, 5.15, 0.92], [7.49, 0.8, 5.32], [2.3, 0.75, 3.86], [13.08, 5.29, 7.75], [6.95, 1.93, 3.16], [3.09, 5.31, 0.41], [12.57, 6.92, 11.39], [2.8, 3.0, 2.9], [10.29, 3.34, 3.55], [9.56, 6.54, 8.56], [10.44, 2.15, 1.45], [1.8, 9.7, 10.98], [8.7, 1.27, 9.34], [9.3, 8.25, 6.67], [4.2, 6.38, 5.5], [11.49, 5.5, 9.71], [12.56, 10.68, 8.04], [1.77, 9.69, 4.98], [2.35, 0.16, 6.26], [13.06, 12.85, 6.97], [3.29, 2.52, 6.84], [12.25, 1.81, 10.63], [2.57, 7.64, 1.5], [5.25, 12.4, 8.17], [11.59, 7.82, 5.68], [12.61, 5.71, 0.54]], "S": [[9.09, 5.26, 3.23], [6.07, 4.79, 7.96], [3.13, 10.95, 9.7], [6.25, 12.1, 10.24], [4.61, 2.55, 10.25], [6.21, 11.36, 3.25], [4.53, 10.75, 12.95], [9.25, 10.47, 4.85], [9.9, 12.6, 11.84], [2.97, 12.13, 2.59], [11.91, 8.57, 3.35], [11.19, 9.61, 0.2], [7.68, 10.27, 12.7], [9.45, 12.03, 7.7], [9.54, 11.76, 2.07], [9.0, 6.99, 12.66], [5.8, 5.44, 2.73], [1.27, 6.24, 4.07], [3.28, 11.09, 6.0], [5.69, 7.41, 0.1], [12.3, 4.19, 4.22], [8.04, 8.41, 2.52], [3.55, 6.96, 7.63], [6.43, 7.02, 5.68], [0.05, 1.14, 3.66], [4.71, 2.2, 1.82], [6.47, 10.57, 6.92], [5.82, 8.83, 9.96], [9.61, 9.32, 10.1], [2.19, 0.64, 12.19]], "Si": [[5.21, 4.21, 1.04], [1.26, 11.29, 1.61], [10.22, 10.01, 8.09], [11.62, 5.42, 5.82], [8.06, 11.73, 6.1], [1.57, 7.43, 10.36], [9.61, 11.0, 0.09], [5.24, 2.75, 8.22], [12.76, 1.78, 1.58], [7.25, 5.04, 6.04], [1.21, 2.5, 11.73], [4.89, 10.59, 10.83], [8.11, 10.47, 3.04], [6.23, 3.92, 4.24], [12.03, 12.73, 11.54], [11.43, 9.08, 11.21], [7.6, 8.31, 0.42], [1.46, 7.13, 8.03], [0.3, 7.15, 2.36], [2.87, 7.74, 3.94]]}}, "density": {"method": "The volume that VASP's r²SCAN+rVV10 gave after the learned potential's quench.", "known_error": "It was about 4% under the measured density in 32 chalcogenide glasses and films.", "g_per_cm3": 3.8}, "thermal_conductivity": {"method": "Calculated by the harmonic theory of Allen and Feldman, in r²SCAN+rVV10 without spin, by our plane-wave PAW DFT code. That relaxed the cell's atoms again at its volume, to 0.003 eV/Å, and found its force constants by perturbation theory, at 300 eV and Γ. They were interpolated to 4×4×4 wavevectors. The long-ranged forces of the Born charges are left out in this cell, where the filled and empty levels at that k-point, which may be a defect's, lie within 0.5 eV, and the levels there are smeared by 0.05 eV. A mode's diffusivity sums its couplings to the others by the heat flux, and we gave that sum's delta function a Gaussian's standard deviation of 0.67 meV, which is four spacings of the lower half of the modes. The modes have Bose–Einstein statistics, and the structure is frozen at every temperature. Anharmonicity, the long free paths of sound waves, any electrons' heat and a film's interfaces are left out.", "known_error": "It usually reads low, and it failed its check on changes. For about 35 chalcogenide glasses and films at room temperature, it gave a median of about 0.75 of the measured value, and 0.6 to 1.15 for eight in ten. Most bulk selenides read about 0.7, as did Ge₂Sb₂Te₅, the best-measured film, while one laboratory's films and two Te-rich glasses mostly read high. It followed the changes among bulk Ge–Ga–Se glasses, but among like tellurides it did worse than assuming none. Other temperatures are unchecked, and many such glasses soften or crystallise below 600 K.", "cautions": ["Some of these results are doubtful; see the notes after them."], "at_300_k_w_per_m_k": 0.311, "along_x_y_and_z_at_300_k_w_per_m_k": [0.294, 0.301, 0.339], "by_temperature_w_per_m_k": {"100 K": 0.253, "150 K": 0.285, "200 K": 0.299, "250 K": 0.307, "300 K": 0.311, "400 K": 0.316, "500 K": 0.318, "600 K": 0.319}, "notes_on_the_results": {"cautions": ["In this cell, halving or doubling the Gaussian changes the value at 100 K by 10%."]}}, "run_times": ["r²SCAN+rVV10 relaxation, perturbation theory and Allen–Feldman sums in our DFT code (100 atoms): 330 s on 16 vCPUs (AMD EPYC)."]}